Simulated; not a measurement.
{"formula": "Al4SnSe7", "space_group": "Pc", "property": "point defect", "of": {"defect": "Mg on Al's site", "site": ["Al", "2a", 0.5041, 0.0722, 0.0025]}, "method": {"name": "HSE06 supercell at one k-point, with the atoms held where r²SCAN+rVV10 left them after a search in PBEsol, and corrected for its size", "program": "VASP 6.6.1, with our DFT code for the band gap and the permittivities, and pydefect 0.10.1 for the correction", "known_error": "Only two deep acceptors' levels were checked, which were 0.06 and 0.13 eV deeper than measured; it binds localised holes less deeply than our study in r²SCAN, by up to 2 eV in the widest gaps."}, "notes": ["This Mg has no valence electron left to give once the defect's charge is −1, so at +1 the further holes are on the host's atoms. Only the nearest neighbours are listed, so longer bonds may be left out.", "The remaining notes are on the crystal's structure and ground state.", "The gap in r²SCAN+rVV10 is typically 20 to 30% too narrow, by our tests."], "caution": "Some of these results are doubtful; see the notes after them.", "values": {"host_band_gap_eV": 3.21, "stable_charges": [1, 0, -1], "transition_levels": [{"charges": "+1/0", "above_valence_band_eV": 0.54, "below_conduction_band_eV": 2.67}, {"charges": "0/-1", "above_valence_band_eV": 0.61, "below_conduction_band_eV": 2.6}]}, "structure": {"cell": {"a": 7.597, "b": 6.685, "c": 13.022, "beta": 106.45}, "sites": [["Al", "2a", 0, 0.0598, 0], ["Al", "2a", 0.2489, 0.4235, 0.5067], ["Al", "2a", 0.3708, 0.2467, 0.2404], ["Al", "2a", 0.5041, 0.0722, 0.0025], ["Sn", "2a", 0.8457, 0.3657, 0.1917], ["Se", "2a", 0.0914, 0.0582, 0.1922], ["Se", "2a", 0.2144, 0.2437, 0.9266], ["Se", "2a", 0.3669, 0.4165, 0.693], ["Se", "2a", 0.4807, 0.2654, 0.4364], ["Se", "2a", 0.6058, 0.053, 0.1946], ["Se", "2a", 0.7304, 0.2618, 0.9534], ["Se", "2a", 0.958, 0.2732, 0.4354]], "relaxed_in": "r²SCAN+rVV10", "starting_structure": "a guess, made by putting other elements into another crystal's structure, and relaxing or resizing it with learned potentials"}, "ground_state": {"method": "r²SCAN+rVV10", "program": "our DFT code", "energy_above_hull_meV_per_atom": 0, "magnetic_order": "none"}, "notes_on_the_results": {"notes": ["Charges from +1 to −1 were calculated, in a supercell of 48 atoms whose images lie 10.1 Å apart. There, at one mean-value k-point, away from Γ, VASP relaxed eleven defect structures with PBEsol, and then, with r²SCAN+rVV10, the best at each charge that the defect held. A relaxation stops, often at its first step in the second functional, once it is predicted to gain under 4 meV more in the first or 8 meV in the second, and that gain is counted. One that runs out of steps may have up to 50 meV left. The size correction (after Kumagai and Oba) uses a static permittivity of 7.3 to 19.4 by axis. Of three sites it is on the one that is lowest at a charge of −1, by 0.05 and 0.06 eV in PBEsol. Its other charges were started only there, and on another site its levels may differ. Of the four sites that Al has, only three were calculated.", "VASP then ran HSE06 on four of the defect's structures and on the perfect cell, with the atoms held. Those are the states that were stable in r²SCAN or might become so, and the hybrid hasn't tested any other charge. The valence-band top is the perfect cell's highest level, moved by r²SCAN's step from its k-point to the true top, and the gap of 3.2 eV is HSE06's by our DFT code. These values leave out spin–orbit coupling, which narrows the ground state's gap by 0.07 eV.", "As the Fermi level rises through the gap, the defect's charge goes from +1 to 0, then −1. (+1/0) lies 0.54 eV above the valence-band top and 2.67 eV below the conduction-band bottom. (0/−1) lies 0.61 eV above the valence-band top and 2.60 eV below the conduction-band bottom.", "Counting from the valence-band top, the study from r²SCAN+rVV10's energies, in the same gap, has (+1/0) unsettled at 0.23 eV; (0/−1) at 0.73 eV. That study's energy at a charge of 0 isn't plain r²SCAN's, whose self-interaction tends to spread a carrier. The trapped hole's energy is taken from its orbital, as calculated in the same structure without that carrier.", "At a charge of −1, it has 4 Se at 2.51 to 2.56 Å, where Al had 4 Se at 2.36 to 2.43 Å. At a charge of 0, with one unpaired electron and 73% of the atoms' spin on one Sn and two Se, it has 4 Se at 2.51 to 2.58 Å, where Al had 4 Se at 2.36 to 2.43 Å. At a charge of +1, it has 4 Se at 2.50 to 2.63 Å, where Al had 4 Se at 2.36 to 2.43 Å, and one Sn atom has moved 0.9 Å off its site.", "With self-interaction taken out, the study in r²SCAN traps a hole 0.73 eV from the valence-band top, at a charge of 0. Methods can differ by half an eV or more on such a carrier, even on one structure.", "The charge 0 is stable by only 0.03 eV, which is within this method's error, so it may not be stable at all. In the study in r²SCAN, the last hole at a charge of +1 is bound hardly more deeply, if at all, than one that traps itself in the perfect crystal, which gains perhaps 0.23 eV with its self-interaction avoided. So it may belong or pass to the host, and that charge may not be stable. HSE06 often makes so wide a gap too narrow, by a few tenths of an eV or, in the widest, by over 2 eV, so levels may lie further from one edge or both than is given, and one just inside the true gap may be missed."]}, "run_times": {"this_property": ["Our DFT code, r²SCAN single point (24 atoms, 18 k-points): 26 s on 4 vCPUs (AMD EPYC).", "Our DFT code, r²SCAN single point (24 atoms, 72 k-points): 26 s on 16 vCPUs (AMD EPYC).", "Our DFT code, r²SCAN single point with band energies, 5 runs (24 atoms): from 15 s (18 k-points, bands at 8 k-points) to 51 s (18 k-points, bands at 69 k-points) on 16 vCPUs (AMD EPYC), summing to 2.4 min.", "Our DFT code, HSE06 single point with band energies (24 atoms, 18 k-points, bands at 5 k-points): 4.8 min on 32 vCPUs (AMD EPYC).", "Our DFT code, r²SCAN DFPT Γ-point phonons, permittivity and Born charges with their ground state (24 atoms, 18 k-points, further k-points of its own for the field's response): 2.7 min on 16 vCPUs (AMD EPYC).", "Our DFT code, r²SCAN DFPT Γ-point phonons with their ground state (24 atoms, 60 k-points): 3.5 min on 16 vCPUs (AMD EPYC).", "pydefect, finite-size charge corrections, 20 runs: 2 to 3 s each on 4 vCPUs, summing to 43 s.", "Its runs, timed or not, include those on the perfect crystal, and the semilocal search for the defect's structures."]}}